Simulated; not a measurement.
{"formula": "HfO2", "space_group": "P2_1/c", "property": "a dopant's or impurity's charge states, levels and formation energy", "of": {"defect": "interstitial F"}, "series": ["Guests between the atoms in HfO2 (P2_1/c)", "F between the atoms in different crystals"], "results": {"r²SCAN": {"method": {"name": "r²SCAN supercell at one k-point, searched from several starting structures in PBEsol, with more supplied afterwards, corrected for its size, and set against HSE06's band edges, with the energies of the states that are stable or nearly so from a larger supercell of 144 atoms", "program": "VASP 6.6.1 for the supercells and the alignment of the band edges, and our DFT code for the host's permittivities, gap in HSE06 and competing phases, with our own scripts for the search, the relaxations and the size correction", "known_error": "As it's run here, against 10 measured levels of interstitials (all in Si or Ge), this method was 0.08 eV off on average, or 7% of the gap (18% at worst), where guessing mid-gap is 27% off. Any that it didn't find in the gap (2) count as at its edge. That passed our mark. The tests of the method as it's run here weren't blind: the calculation, and our rules for which values count, were refined after results on those cases had been seen, though nothing was fitted to them. Formation energies were checked only for 8 interstitial 3d metals in Si, and were 0.43 eV (16%) from measured ones on average, and mostly too low.", "formation_energies": "They are VASP's, all raised by 0.07 eV, which is our DFT code's difference from it on single points at a charge of −1, each with its own elements. That is because VASP's PAW files here are lighter."}, "values": {"host_band_gap_in_HSE06_eV": 5.68, "stable_charges": [1, -1], "transition_levels": [{"charges": "+1/-1", "above_valence_band_eV": 1.66, "below_conduction_band_eV": 4.03}], "formation_energy_with_fermi_level_at_valence_band_top_eV": {"+1": 0.78, "0": 2.79, "-1": 4.09}, "formation_energy_with_fermi_level_in_mid_gap_eV": 1.25, "growth_for_these_energies": {"favours_the_defect": "most", "chemical_potentials_from_elements_at_0_K_eV": {"F": -2.79}, "in_equilibrium_with": ["O₂ gas at 1000 K and 1 bar", "solid HfF₄ from the Materials Project"]}, "capture_of_a_carrier": {"charge_before": 0, "captures": "electron", "zero_phonon_line_eV": 4.38, "relaxation_energy_eV": 2.18, "mean_phonon_energy_meV": null, "huang_rhys_factor": null, "classical_barrier_to_nonradiative_capture_eV": null, "emission_peak_if_radiative_eV": 2.21, "emission_width_at_300_K_eV": null}, "further_charges_may_be_stable": true}, "bader_charges": {"method": "Bader's partition of r²SCAN's density in our DFT code, on VASP's structures and spins, in units of e. They are usually much smaller than formal charges.", "by_the_cell's_charge": {"+1": {"guest": -0.8, "nearest_neighbours": [{"element": "Hf", "count": 3, "mean_charge": 2.74, "in_the_perfect_crystal": 2.73}, {"element": "O", "count": 4, "mean_charge": -1.19, "in_the_perfect_crystal": -1.35}]}, "−1": {"guest": -0.8, "nearest_neighbours": [{"element": "Hf", "count": 2, "mean_charge": 2.74, "in_the_perfect_crystal": 2.73}, {"element": "O", "count": 5, "mean_charge": -1.34, "in_the_perfect_crystal": -1.36}]}}}, "second_code": {"method": "Our DFT code repeated the stable states in r²SCAN as single points on VASP's structures and spins, with its own PAW files and its own energies of the elements. It then searched each for a lower electronic state, with the spin free and the atoms held. The structures, the band edges, any change in a larger supercell and any hydrogen-like estimate are taken from the first calculation, so those aren't checked.", "levels_above_valence_band": {"(+1/−1)": {"VASP_eV": 1.66, "dft_eV": 1.69, "difference_as_percent_of_the_gap": 0.6}}, "formation_energy_from_the_elements_in_mid_gap": {"VASP_eV": -1.62, "dft_eV": -1.54, "difference_as_percent": 4.6}, "search_by_charge": {"+1": "It found no state more than 0.05 eV lower.", "−1": "It found no state more than 0.05 eV lower."}}, "g0w0": {"method": "Our DFT code ran G₀W₀ from r²SCAN, without spin–orbit coupling, on the host's own cell, with a k-mesh of 3×3×3, and on the defect's closed shells, with the supercell's 72 sites and one k-point. A closed shell's quasiparticle gives the level with the atoms held, and our own code corrects that for the cell's size, taking its charge as a point. VASP's energy of the relaxation that follows is added where an electron leaves, and subtracted where one arrives. A level that takes several electrons at once is the mean of its steps. These levels weren't converged in the cell's size or checked against measurements, and a d or f level can depend strongly on the functional from which G₀W₀ starts.", "host's_gap_eV": 6.11, "levels": {"(+1/−1)": {"r²SCAN's_level_as_percent_of_HSE06's_gap": 29, "no_value_in_G₀W₀": "Some of the charge went to a band."}}}}, "HSE06": {"method": {"name": "HSE06 supercell at one k-point, with the atoms relaxed from where r²SCAN left them after a search in PBEsol, and from the structures that were supplied afterwards, and corrected for its size, with r²SCAN's changes of energy in a larger supercell of 144 atoms", "program": "Our DFT code, after the semilocal runs in VASP 6.6.1, with our own scripts for the search, the relaxations and the size correction", "known_error": "As it's run here, against 9 measured levels of interstitials (all in Si or Ge), this method was 0.13 eV off on average, or 12% of the gap (28% at worst), where guessing mid-gap is 26% off. Any that it didn't find in the gap (2) count as at its edge. That missed our pass mark, since it lacked over a fifth of the levels. It gave no value for 1 more. The tests of the method as it's run here weren't blind: the calculation, and our rules for which values count, were refined after results on those cases had been seen, though nothing was fitted to them."}, "values": {"host_band_gap_eV": 5.72, "stable_charges": [1, -1], "transition_levels": [{"charges": "+1/-1", "above_valence_band_eV": 1.82, "below_conduction_band_eV": 3.9}], "further_charges_may_be_stable": true}}, "DD-RSH-CAM": {"method": {"name": "DD-RSH-CAM supercell at one k-point, with the atoms relaxed from where r²SCAN left them after a search in PBEsol, and from the structures that were supplied afterwards, and corrected for its size, with r²SCAN's changes of energy in a larger supercell of 144 atoms", "program": "Our DFT code, after the semilocal runs in VASP 6.6.1, with our own scripts for the search, the relaxations and the size correction", "known_error": "As it's run here, against 9 measured levels of interstitials (all in Si or Ge), this method was 0.23 eV off on average, or 20% of the gap (54% at worst), and mostly too high, where guessing mid-gap is 26% off. Any that it didn't find in the gap (2) count as at its edge. That missed our pass mark, since it lacked over a fifth of the levels. It gave no value for 1 more. The tests of the method as it's run here weren't blind: the calculation, and our rules for which values count, were refined after results on those cases had been seen, though nothing was fitted to them."}, "values": {"host_band_gap_eV": 6.84, "stable_charges": [1, -1], "transition_levels": [{"charges": "+1/-1", "above_valence_band_eV": 2.58, "below_conduction_band_eV": 4.26}], "further_charges_may_be_stable": true}}}, "agreement": "The functionals r²SCAN, HSE06 and DD-RSH-CAM agree that this defect can turn positive (a donor level) or negative (an acceptor level), and that it is stable at a charge of +1 and −1. A level counts here however deep it is, and needn't dope the crystal. Further charges may be stable in each. The one level that can be compared is (+1/−1): r²SCAN, HSE06 and DD-RSH-CAM put it 29%, 32% and 38% of the way up their gaps, and differ by 9% of the gap. These results aren't independent: they share the structures that were supplied, the hybrids otherwise start from r²SCAN's structures and spins, or from each other's, and try no other charge, and r²SCAN takes HSE06's band edges.", "formation_energy_from_the_elements_in_mid_gap": {"about": "The guest comes from its element at 0 K, and any atom that it replaces returns to its own, so no compound limits their chemical potentials. The Fermi level is in the middle of HSE06's gap, and each method has its own lowest charge there. The elements have r²SCAN's structures and magnetic orders in each method, but for weak moments and moves worth under 0.05 eV, and any change that r²SCAN found in a larger supercell is added in each. Unless it's noted otherwise, the r²SCAN and rev-vdW-DF2 values are VASP's, shifted by our DFT code's difference from it on single points in r²SCAN. The HSE06 value comes from the same code and supercells as its levels, with no dispersion forces. The rev-vdW-DF2 value comes from single points in VASP on r²SCAN's structures and spins, at each charge within 0.5 eV of the lowest in r²SCAN. HSE06's and rev-vdW-DF2's formation energies haven't been checked against measurements.", "r²SCAN": {"program": "VASP, shifted towards our DFT code", "charge": -1, "energy_eV": -1.54}, "HSE06": {"program": "our DFT code", "charge": -1, "energy_eV": -1.2, "by_charge_with_fermi_level_at_valence_band_top_eV": {"+1": -1.98, "−1": 1.66}}, "rev-vdW-DF2": {"program": "VASP, shifted towards our DFT code", "charge": -1, "energy_eV": -1.54}, "agreement": {"on_the_sign": "they agree", "spread_eV": 0.34, "spread_as_percent_of_the_mean_size": 24}}, "explaining_quantities": {"about": "These are for the first supercell, and the charges that came out stable, except those whose energy is only an estimate. Each functional relaxes from the last one's structure, and stops once it's predicted to gain under 8 meV more (16 in r²SCAN, after its first step), so distances may be a few hundredths of an Å off its own minimum, or still the last one's. One k-point can split bonds that should be equal, by as much as 6% for a soft centre in a narrow gap, and so a splitting of that size doesn't show a real distortion. A guest's move off its site may be false too. Orbitals are Kohn–Sham ones at the supercell's one k-point, which misses the band edges, and count from that functional's own valence-band top with no correction for the cell's charge, so they aren't transition levels. The nearest atoms needn't all be bonded.", "host_band_edges_on_r²SCAN's_structure_with_the_mean_potentials_aligned": {"r²SCAN": {"valence_band_top_eV": 0.0, "conduction_band_bottom_eV": 4.55}, "HSE06": {"valence_band_top_eV": -0.7, "conduction_band_bottom_eV": 4.98}}, "host_static_permittivity_in_r²SCAN_principal_values": [14.6, 18.2, 20.1], "r²SCAN": {"moments_and_shares": "within VASP's atomic spheres", "by_charge": {"+1": {"no_atom_moved_in_this_functional": true, "nearest_atoms_Å": {"Hf": [2.15, 2.19, 2.34], "O": [2.46, 2.54, 2.58, 2.6, 2.63]}, "largest_move_of_a_host_atom_Å": 2.12, "the_cell's_moment_μB": 0, "highest_filled_orbital": {"eV": -0.13, "percent_on_the_guest": 1}, "lowest_empty_orbital": {"eV": 4.56, "percent_on_the_guest": 1}}, "-1": {"no_atom_moved_in_this_functional": true, "nearest_atoms_Å": {"Hf": [2.12, 2.22, 2.65], "O": [2.24, 2.32, 2.34, 2.43, 2.46, 2.63]}, "largest_move_of_a_host_atom_Å": 0.6, "the_cell's_moment_μB": 0, "highest_filled_orbital": {"eV": 0.06, "percent_on_the_guest": 7}, "lowest_empty_orbital": {"eV": 4.83, "percent_on_the_guest": 0}}}}, "HSE06": {"moments_and_shares": "Hirshfeld's and Voronoi's, in our DFT code", "by_charge": {"+1": {"nearest_atoms_Å": {"Hf": [2.16, 2.18, 2.35], "O": [2.5, 2.54, 2.58, 2.59, 2.61]}, "largest_move_of_a_host_atom_Å": 2.12, "the_cell's_moment_μB": 0, "highest_filled_orbital": {"eV": -0.12, "percent_on_the_guest": 0}, "lowest_empty_orbital": {"eV": 5.97, "percent_on_the_guest": 1}}, "-1": {"nearest_atoms_Å": {"Hf": [2.12, 2.23, 2.64], "O": [2.26, 2.32, 2.34, 2.43, 2.46, 2.64]}, "largest_move_of_a_host_atom_Å": 0.61, "the_cell's_moment_μB": 0, "highest_filled_orbital": {"eV": 0.04, "percent_on_the_guest": 5}, "lowest_empty_orbital": {"eV": 6.0, "percent_on_the_guest": 0}}}}, "DD-RSH-CAM": {"moments_and_shares": "Hirshfeld's and Voronoi's, in our DFT code", "by_charge": {"+1": {"nearest_atoms_Å": {"Hf": [2.15, 2.18, 2.33], "O": [2.46, 2.52, 2.56, 2.59, 2.63]}, "largest_move_of_a_host_atom_Å": 2.12, "the_cell's_moment_μB": 0, "highest_filled_orbital": {"eV": -0.13, "percent_on_the_guest": 0}, "lowest_empty_orbital": {"eV": 7.08, "percent_on_the_guest": 1}}, "-1": {"nearest_atoms_Å": {"Hf": [2.11, 2.22], "O": [2.25, 2.31, 2.34, 2.42, 2.45]}, "largest_move_of_a_host_atom_Å": 0.59, "the_cell's_moment_μB": 0, "highest_filled_orbital": {"eV": -0.02, "percent_on_the_guest": 3}, "lowest_empty_orbital": {"eV": 7.12, "percent_on_the_guest": 0}}}}}, "structure": {"host": {"relaxed_in": "r²SCAN", "relaxed_by": "our DFT code", "cell": {"a": 5.113, "b": 5.182, "c": 5.295, "beta": 99.47}, "sites": [["Hf", "4e", 0.2237, 0.0419, 0.2917], ["O", "4e", 0.052, 0.7423, 0.5215], ["O", "4e", 0.4299, 0.1661, 0.6561]], "starting_structure": "a measured one from the Crystallography Open Database"}, "defect_in_r²SCAN": {"supercell_vectors_Å": [[5.978, -5.182, -5.23], [5.978, 5.182, -5.23], [3.385, 0.0, 10.441]], "the_16_nearest_atoms_from_the_guest_by_charge_Å": {"+1": [["Hf", 1.92, -0.97, 0.04], ["Hf", -1.17, 1.78, 0.5], ["Hf", -0.72, -0.57, -2.15], ["O", 0.28, 1.31, -2.06], ["O", -2.18, 0.63, -1.13], ["O", 1.03, -1.55, -1.79], ["O", -0.38, 1.07, 2.34], ["O", 0.68, -2.43, 0.72], ["O", -1.72, -2.01, -0.97], ["O", 0.64, 2.71, 0.65], ["O", 2.45, 0.55, 1.39], ["O", -2.7, 0.58, 1.44], ["O", 2.89, 0.63, -1.21], ["O", -2.18, -1.94, 1.64], ["O", 0.77, 0.61, -3.28], ["Hf", -1.53, -0.47, 3.05]], "-1": [["Hf", 0.87, -0.02, -1.93], ["Hf", 0.38, -2.11, 0.58], ["O", -0.99, -1.06, 1.71], ["O", -0.17, -1.78, -1.48], ["O", 1.66, 1.53, -0.62], ["O", 2.13, -1.11, -0.36], ["O", -1.35, 2.02, 0.41], ["O", -0.85, 1.06, -2.25], ["Hf", -2.38, 0.37, 1.11], ["O", 1.1, 1.53, 2.03], ["Hf", 2.66, 0.41, 1.04], ["O", 1.56, -1.1, 2.26], ["Hf", 0.45, 3.0, 0.63], ["O", -3.05, -1.08, -0.33], ["Hf", 0.01, -0.07, 3.28], ["O", -1.64, 1.08, 2.94]]}}}, "notes": {"on all the methods": ["Charges from +1 to −1 were calculated, in a supercell of 72 atoms whose images lie 9.5 Å apart. There, at one mean-value k-point, away from Γ, VASP relaxed 45 defect structures with PBEsol, and then, with r²SCAN, the best at each charge that the defect held. A relaxation stops, often at its first step in the second functional, once it is predicted to gain under 4 meV more in the first or 8 meV in the second (16 after its first step), and that gain is counted. One that runs out of steps may have up to 50 meV left. The size correction (after Kumagai and Oba) uses a static permittivity of 15 to 20 by axis. Of the structures in PBEsol, 24 began from random places, at charges of +1 and −1, and one of these came to no usable end. Where PBEsol left other forms near the best there, the lowest few were relaxed in r²SCAN too. Last, three in PBEsol began from the best structure of a nearby charge. That stage found no clearly lower state that is counted. Since the first supercell's size can decide between close structures, one more of them, at a charge of −1, was relaxed in r²SCAN in a larger one too. No clearly lower state came of that. After all that, one more structure was supplied, since other runs of ours suggested a lower state or a further stable charge. At 0 there was one that we had reached by relaxations, at this charge or others, from a structure that a separate search of ours by DFT had found for the same defect in another supercell. That one was relaxed in r²SCAN in the first supercell and, if it was sound there, in the larger one, which decides. That lowered r²SCAN's own state by 0.29 eV at 0. Each form that we had reached so was also tried in PBEsol at any nearby charge where it seemed promising, and only the best were supplied.", "The search didn't go past a charge of +1, at which two O are bonded to each other. Such a state can often take a further hole, so a higher charge may be stable.", "But for what was supplied, only its likeliest places and some random ones were calculated, so a lower one may have been missed.", "A guest that takes a host atom's site, and leaves that atom between the others, can count as this defect too, but the search often misses such forms. The values aren't compared with those of the two as separate defects, which may cost less.", "At a charge of +1 it has in effect taken one O's site in the first supercell, so the atom without a site is the host's.", "Only the nearest neighbours are listed, so longer bonds may be left out.", "Every value leaves out spin–orbit coupling, which in r²SCAN hardly changes the host's gap.", "The host was relaxed with its symmetry kept. On a coarser k-mesh that both codes took, VASP's gap with the supercell's PAW files differs from our DFT code's in HSE06 by −0.087 eV (−1.5%), and in DD-RSH-CAM by −0.165 eV (−2.4%). The conduction-band bottom is set by our DFT code's gap, so depths below it from VASP's cells would change by as much against VASP's own.", "DD-RSH-CAM's share of exact exchange comes from the electronic permittivity in r²SCAN, and wasn't made self-consistent. Fitted to the screening in the random-phase approximation on r²SCAN's bands, its inverse range is 1.51 Å⁻¹.", "The search can still miss a lower structure. In 91 settled defects of a random sample, twelve further random starting structures at each charge that they held lowered the least energy at some Fermi level by over 0.1 eV in 11, in r²SCAN's first supercell. The median of those falls was 0.4 eV (17% of the gap), and the largest 1.9 eV. Counting unstable charges too, 27 of 424 states fell by over 0.1 eV. This record's values include no such further random structures.", "To scale any error here, 0.1 eV is 1.8% of this crystal's gap in HSE06. The tests and other runs of ours that the methods' notes cite mostly used earlier builds of the programs."], "on r²SCAN": ["Aligned by the mean electrostatic potential, HSE06's valence-band top lies 0.70 eV below r²SCAN's, and its conduction-band bottom 0.43 eV above r²SCAN's, whose gap is 4.55 eV with the supercell's settings. Unless it is said below, a deep level stays put while those edges move, so its depth changes by that edge's shift.", "With r²SCAN, VASP also relaxed the states that are stable or nearly so in a larger supercell, of 144 atoms whose images lie 12.4 Å apart, and corrected them likewise. That changed their energies by +0.01 eV at +1, +0.01 eV at 0 and +0.01 eV at −1. The results include those changes, while the structures and the relaxation that follows a capture are the first cell's. Any other charge takes the change of the nearest one that was repeated. Counting from the valence-band top, the first cell alone gave (+1/−1) at 1.66 eV.", "The level (+1/−1) takes more than one electron at once (negative U), and there the charge 0 lies 0.36 eV higher.", "At a charge of −1, it has 2 Hf at 2.12 to 2.22 Å and 5 O at 2.24 to 2.46 Å. At a charge of +1, it has 3 Hf at 2.15 to 2.34 Å and 4 O at 2.46 to 2.60 Å, and one O atom has moved 2.1 Å away from it, and two O have formed a bond of 1.49 Å.", "From its element at 0 K, whatever else that would form, it costs 2.79 eV less.", "At a charge of 0 the defect can capture an electron from the conduction-band bottom, which frees 4.38 eV. The atoms then move, by 9.4 amu^½ Å in mass-weighted distance, and give 2.18 eV to phonons, so the emission peaks at 2.21 eV. Of that relaxation, 0.30 eV is the correction for the cell's size, mostly for the ions' polarisation beyond it. The motion and its forces are only those within the cell. Any error in HSE06's gap passes into these energies. So this capture's relaxation may include a step from one well to another, which one pair of parabolas doesn't describe, and no phonon energy, Huang–Rhys factor, barrier or width is given. This capture is at the level (0/−1), 1.30 eV above the valence-band top and 4.38 eV below the conduction-band bottom. That isn't among the levels above, since the state at a charge of 0 misses being stable by 0.36 eV where it comes nearest. In that state, with one unpaired electron and 85% of the atoms' spin on two O, it has 3 Hf at 2.19 to 2.27 Å and 6 O at 2.29 to 2.58 Å, and one O atom has moved 1.6 Å away from it. In our tests of an earlier version of this method in GaN, emission peaks were 0.15 to 0.9 eV too low, or 4 to 26% of its gap.", "F₂ and O₂ are taken as no richer than at 1000 K and 1 bar, and all else is at 0 K. With the Fermi level less than 1.59 eV below the conduction-band bottom its energy is below zero, so it would form until it had pushed the Fermi level back.", "HSE06 often makes so wide a gap too narrow, by a few tenths of an eV or, in the widest, by over 2 eV, so levels may lie further from one edge or both than is given, and one just inside the true gap may be missed. The edges' error also passes into the formation energies of charged states, and of those with a shallow or localised carrier.", "The chemical potentials rest on energies at 0 K in r²SCAN, by our DFT code, of the elements, the host and any competing phases, each relaxed within its symmetry and searched for lower magnetic states in small cells. Those phases were picked from lists of known and predicted crystals by earlier calculations and learned potentials' estimates, so one may have been missed. Unmeasured cells that seem to be only the host with a little of the guest weren't counted.", "Between the charges +1 and −1 this F's Bader charge changes by only 0.01 e, so the carriers that make that difference probably lie mostly on the host's atoms."], "on HSE06": ["Our DFT code then relaxed the perfect cell and four of the defect's structures in HSE06, on the same lattice. The perfect cell's atoms hardly moved. The valence-band top and the gap of 5.72 eV are HSE06's by our DFT code for the crystal's own cell, whose atoms were relaxed likewise, but on a k-mesh and with its symmetry kept. That widened the gap by 0.04 eV.", "At each structure's end our DFT code searched for a lower electronic state, with the net spin free. The atoms were held in that search, so it can miss a state that is lower only once they have moved. For the states that count it found none more than 0.03 eV lower.", "Last, this hybrid relaxed the defect straight from each supplied structure. At 0 that gave the state that counts, whose gain on relaxing is from there.", "With r²SCAN, VASP also relaxed the states that are stable or nearly so in a larger supercell, of 144 atoms whose images lie 12.4 Å apart, and corrected them likewise. That changed their energies by +0.01 eV at +1, +0.01 eV at 0 and +0.01 eV at −1. HSE06 wasn't run in that cell, and its energies at those charges are given the same changes. Any other charge takes the change of the nearest one that was repeated.", "As the Fermi level rises through the gap, the defect's charge goes from +1 to −1. (+1/−1) lies 1.82 eV above the valence-band top and 3.90 eV below the conduction-band bottom. It takes more than one electron at once (negative U), and there the charge 0 lies 0.52 eV higher.", "Counting from the valence-band top, the study from r²SCAN's energies, in HSE06's gap of 5.68 eV on r²SCAN's structure, has (+1/−1) at 1.66 eV.", "At a charge of −1, it has 2 Hf at 2.12 to 2.23 Å and 5 O at 2.26 to 2.46 Å. At a charge of +1, it has 3 Hf at 2.16 to 2.35 Å and 5 O at 2.50 to 2.61 Å, and one O atom has moved 2.1 Å away from it, and two O have formed a bond of 1.46 Å.", "The defect's own relaxation in HSE06 gained 0.03 eV at +1, 0.01 eV at 0 and 0.00 eV at −1.", "HSE06 often makes so wide a gap too narrow, by a few tenths of an eV or, in the widest, by over 2 eV, so levels may lie further from one edge or both than is given, and one just inside the true gap may be missed."], "on DD-RSH-CAM": ["Our DFT code then relaxed the perfect cell and four of the defect's structures in DD-RSH-CAM, on the same lattice. The perfect cell's atoms moved by up to 0.02 Å, which gained 0.04 eV, and the defect's structures were given the same moves beforehand. The valence-band top and the gap of 6.84 eV are DD-RSH-CAM's by our DFT code for the crystal's own cell, whose atoms were relaxed likewise, but on a k-mesh and with its symmetry kept. That widened the gap by 0.09 eV. DD-RSH-CAM's share of exact exchange falls from 100% at short range to 22% at long range, which is the inverse of the crystal's electronic permittivity, and is half way between at 0.3 Å. Where a band edge is made of d levels whose shell isn't full, DD-RSH-CAM's gap can be far too wide: by 1 to 3 eV in the monoxides from MnO to NiO (Liu et al., 2020, J. Phys.: Condens. Matter 32, 015502). In our tests it is 0.7 eV too wide in TiO₂, whose shell is empty, and in LiCoO₂, whose cobalt has no moment, it is 6.5 eV where HSE06 gives 4.2.", "At each structure's end our DFT code searched for a lower electronic state, with the net spin free. The atoms were held in that search, so it can miss a state that is lower only once they have moved. For the states that count it found none more than 0.03 eV lower.", "Last, this hybrid relaxed the defect straight from each supplied structure. At 0 that gave the state that counts, whose gain on relaxing is from there.", "With r²SCAN, VASP also relaxed the states that are stable or nearly so in a larger supercell, of 144 atoms whose images lie 12.4 Å apart, and corrected them likewise. That changed their energies by +0.01 eV at +1, +0.01 eV at 0 and +0.01 eV at −1. DD-RSH-CAM wasn't run in that cell, and its energies at those charges are given the same changes. Any other charge takes the change of the nearest one that was repeated.", "As the Fermi level rises through the gap, the defect's charge goes from +1 to −1. (+1/−1) lies 2.58 eV above the valence-band top and 4.26 eV below the conduction-band bottom. It takes more than one electron at once (negative U), and there the charge 0 lies 0.46 eV higher.", "Counting from the valence-band top, the study from r²SCAN's energies, in HSE06's gap of 5.7 eV, has (+1/−1) at 1.66 eV. That puts (+1/−1) 4.03 eV below HSE06's conduction-band bottom.", "At a charge of −1, it has 2 Hf at 2.11 to 2.22 Å and 5 O at 2.25 to 2.45 Å. At a charge of +1, it has 3 Hf at 2.15 to 2.33 Å and 4 O at 2.46 to 2.59 Å, and one O atom has moved 2.1 Å away from it, and two O have formed a bond of 1.45 Å.", "The defect's own relaxation in DD-RSH-CAM gained 0.06 eV at +1, 0.02 eV at 0 and 0.01 eV at −1.", "The following capture's numbers are only for information, and aren't settled, since one of its two states isn't counted as stable. At a charge of 0 the defect can capture an electron from the conduction-band bottom, which frees 4.72 eV. The atoms then move, by 9.5 amu^½ Å in mass-weighted distance, and give 2.53 eV to phonons, so the emission peaks at 2.19 eV. Of that relaxation, 0.33 eV is the correction for the cell's size, mostly for the ions' polarisation beyond it. The motion and its forces are only those within the cell. Any error in DD-RSH-CAM's gap passes into these energies. So this capture's relaxation may include a step from one well to another, which one pair of parabolas doesn't describe, and no phonon energy, Huang–Rhys factor, barrier or width is given. This capture is at the level (0/−1), 2.12 eV above the valence-band top and 4.72 eV below the conduction-band bottom. That isn't among the levels above, since the state at a charge of 0 misses being stable by 0.46 eV where it comes nearest. In that state, with one unpaired electron and 92% of the atoms' spin on two O, it has 3 Hf at 2.20 to 2.27 Å and 6 O at 2.28 to 2.58 Å, and one O atom has moved 1.6 Å away from it."]}, "run_times": ["HSE06 single point, with a search for lower states, in our DFT code (72 atoms): 23 s on one H200.", "HSE06 relaxation, with a search for lower states, in our DFT code, 4 runs (72 to 73 atoms): 16 to 26 s each on one H100.", "HSE06 band edges of the host in our DFT code (12 atoms): 18 s on 16 vCPUs (AMD EPYC).", "HSE06 relaxation of the host's own cell in our DFT code (12 atoms): 77 s on 8 vCPUs (AMD EPYC).", "HSE06 band edges of the host in our DFT code (12 atoms): 34 s on 8 vCPUs (AMD EPYC).", "HSE06 relaxation, with a search for lower states, in our DFT code (73 atoms): 27 s on one H200.", "DD-RSH-CAM single point, with a search for lower states, in our DFT code, 2 runs (72 to 73 atoms): 15 to 29 s each on one H100.", "DD-RSH-CAM relaxation, with a search for lower states, in our DFT code, 2 runs (72 to 73 atoms): 31 s each on one H200.", "DD-RSH-CAM band edges of the host in our DFT code (12 atoms): 44 s on 16 vCPUs (AMD EPYC).", "DD-RSH-CAM relaxation of the host's own cell in our DFT code (12 atoms): 110 s on 8 vCPUs (AMD EPYC).", "DD-RSH-CAM band edges of the host in our DFT code (12 atoms): 155 s on 8 vCPUs (Intel Xeon).", "DD-RSH-CAM relaxation, with a search for lower states, in our DFT code, 4 runs (73 atoms): 29 to 47 s each on one H100.", "HSE06 single point of a reference in our DFT code (2 atoms): 5 s on 8 vCPUs (AMD EPYC).", "r²SCAN single point, with a search for lower states, in our DFT code, 3 runs (72 to 73 atoms): 41 to 56 s each on 8 vCPUs (AMD EPYC).", "r²SCAN single point of a reference in our DFT code (2 atoms): 5 s on 8 vCPUs (AMD EPYC).", "G₀W₀ of the host in our DFT code (12 atoms): 11 s on 16 vCPUs (AMD EPYC).", "G₀W₀ of a doped supercell in our DFT code, 2 runs (73 atoms): 70 to 193 s each on 16 vCPUs (AMD EPYC)."]}